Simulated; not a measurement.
{"formula": "YHfPt4Si2", "space_group": "Amm2", "property": "electric field gradients and quadrupole couplings", "method": {"name": "r²SCAN", "program": "dft", "known_error": "These runs use's own PAW data, which differ from the ground state's."}, "notes": ["The gradients are for atoms at rest. Vzz is the tensor's principal value of largest size. A coupling is the size of eQVzz/h, for the isotope's tabulated quadrupole moment Q (Stone, IAEA, INDC(NDS)-0833, 2021). A site's number counts its element's sites in the structure's order.", "Spin–orbit coupling is left out, which can move the gradients at and beside Hf and Pt. In our tests it moved some heavy elements' by next to nothing, and Bi's in Bi₂Se₃ by over half."], "caution": "Some of these results are doubtful; see the notes after them.", "values": {"sites": {"Y": {"Vzz_1e21_V_per_m2": -3.5, "asymmetry": 0.29}, "Hf": {"Vzz_1e21_V_per_m2": -5.29, "asymmetry": 0.52, "isotope": "177Hf", "quadrupole_coupling_size_MHz": 431, "highest_NQR_line_MHz": 89.7}, "Pt1": {"Vzz_1e21_V_per_m2": -9.08, "asymmetry": 0.79, "Vzz_axis": "at 67° to its shortest bond (to Si)"}, "Pt2": {"Vzz_1e21_V_per_m2": 11.0, "asymmetry": 0.9, "Vzz_axis": "along b"}, "Si1": {"Vzz_1e21_V_per_m2": -0.35, "asymmetry": 0.7}, "Si2": {"Vzz_1e21_V_per_m2": -0.9, "asymmetry": 0.26}}}, "structure": {"cell": {"a": 6.951, "b": 3.869, "c": 9.845}, "sites": [["Y", "2a", 0, 0, 0], ["Hf", "2b", 0.5, 0, 0.1109], ["Pt", "4c", 0.2065, 0, 0.697], ["Pt", "4c", 0.3025, 0, 0.4148], ["Si", "2a", 0, 0, 0.2846], ["Si", "2b", 0.5, 0, 0.8279]], "relaxed_in": "r²SCAN", "starting_structure": "a calculated one from the Open Quantum Materials Database"}, "ground_state": {"method": "r²SCAN", "program": "dft", "energy_above_hull_meV_per_atom": 29, "magnetic_order": "none"}, "notes_on_the_results": {"notes": ["By Löwdin's projections in the DFT code, Pt1's d orbitals hold 8.95 electrons, and dxy + dx²−y² − (dxz + dyz)/2 − dz² is +0.02, with z along the axis of Vzz; Pt2's d orbitals hold 8.95 electrons, and dxy + dx²−y² − (dxz + dyz)/2 − dz² is −0.04, with z along the axis of Vzz. These counts move charge from anions to cations, so they compare only between sites with like neighbours, and to about 0.03 electron. A positive imbalance makes Vzz more positive, but uneven p orbitals, which aren't counted, often outweigh it.", "The gradient at Pt1 and Pt2 is what is left of large parts that cancel.", "At Y, Hf, Si1 and Si2, a coarser mesh of k-points may change the gradient by up to a quarter, or by 0.04 × 10²¹ V/m² where it is small.", "We haven't compared a gradient at Pt1 and Pt2 with measurement, so the known error doesn't cover it.", "Where the asymmetry is near 1, Vzz's sign and axis say little."]}, "run_times": {"this_property": ["r²SCAN single point with electric field gradients (8 atoms, 2,880 k-points): 3.4 min on 4 vCPUs (Intel Xeon).", "r²SCAN single point with electric field gradients on a coarser k-mesh as a check (8 atoms, 1,470 k-points): 2.6 min on 4 vCPUs (Intel Xeon).", "r²SCAN single point (8 atoms, 750 k-points): 75 s on 4 vCPUs (AMD EPYC).", "Together these used 29 vCPU-minutes."]}}